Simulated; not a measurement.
{"formula": "Sc4SiTe3", "space_group": "I4/mmm", "property": "plasma frequency and Fermi velocity", "method": {"name": "r²SCAN", "program": "The DFT code and BoltzTraP2 26.3.1", "known_error": "In our tests on 28 metals, its plasma frequencies missed the measured ones by 13% in the median and were mostly too high, most of all in the magnets Fe and FeSn, at 1.7 and 2.6 times the measured."}, "notes": ["BoltzTraP2 interpolated the bands from 105 irreducible k-points. The sums over the Fermi surface are at 300 K, without spin–orbit coupling. The plasma frequency is Drude's, unscreened. All electrons are taken to have one mean free path λ, which isn't calculated. Correlations that make electrons heavier are left out."], "values": {"plasma_frequency_eV": 3.48, "rms_fermi_velocity_1e5_m_per_s": 4.92, "resistivity_times_mean_free_path_1e-16_ohm_m2": 20.9, "lowest_plasma_frequency_eV": 2.2, "highest_plasma_frequency_eV": 3.96, "resistivity_times_mean_free_path_along_best_axis_1e-16_ohm_m2": 16.6, "resistivity_times_mean_free_path_along_worst_axis_1e-16_ohm_m2": 43.1}, "structure": {"cell": {"a": 5.769, "c": 11.734}, "sites": [["Sc", "4c", 0, 0.5, 0], ["Sc", "4e", 0, 0, 0.2231], ["Si", "2a", 0, 0, 0], ["Te", "2b", 0, 0, 0.5], ["Te", "4d", 0, 0.5, 0.25]], "relaxed_in": "r²SCAN", "starting_structure": "a calculated one from the Alexandria database"}, "ground_state": {"method": "r²SCAN", "program": "dft", "energy_above_hull_meV_per_atom": 55, "magnetic_order": "none"}, "notes_on_the_results": {"notes": ["The plasma frequency is 3.96 eV in the ab plane and 2.20 along c, with a root mean square of 3.48. On their own k-mesh, these sums have 0.47 states per eV and atom at the Fermi level.", "The resistivity times λ is 16.6 × 10⁻¹⁶ Ω m² in the ab plane and 43.1 along c, with a harmonic mean of 20.9.", "The remaining notes are on the crystal's structure and ground state.", "Another structure of this formula, one from Alexandria in space group P2/c, lies 50 meV per atom below the crystal."]}, "run_times": {"this_property": ["r²SCAN single point with band energies, 2 runs (8 atoms, 245 k-points): 16 s (bands at 46 k-points) and 24 s (bands at 105 k-points) on 4 vCPUs (AMD EPYC).", "r²SCAN single point with band energies (8 atoms, 245 k-points, bands at 320 k-points): 15 s on 16 vCPUs (AMD EPYC).", "BoltzTraP2, band interpolation and Boltzmann transport, 2 runs (8 atoms, 5 bands): 4 s (46 irreducible k-points) and 4 s (105 irreducible k-points) on 4 vCPUs (AMD EPYC).", "Together these used 7.2 vCPU-minutes."]}}